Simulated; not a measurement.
{"formula": "AgRhF5", "space_group": "C2/c", "property": "Bader charges", "method": {"name": "r²SCAN, with Bader's analysis of the density", "program": "our DFT code", "known_error": "In our tests on over 100 crystals, our DFT code's and VASP's mean charges of an element differed by 0.01 e in the median, and by about 0.3 e at most, in perchlorates, where our DFT code's match a calculation with all the electrons."}, "notes": ["A Bader charge is not an oxidation state: in a salt it's usually smaller, and in an alloy it also counts how the atoms share the space.", "Our own script averages the atoms' charges, and gives any maximum of the density on a bond between two like atoms of a non-metal or metalloid to those atoms.", "The remaining notes are on the crystal's structure and ground state.", "r²SCAN can choose the wrong magnetic order, or give one to a crystal that really has none."], "caution": "The crystal's structure or ground state is in some doubt; see the notes after the results.", "values": {"mean_charges_e": {"Ag": 1.0, "Rh": 1.96, "F": -0.59}, "mean_basin_volumes_Å3": {"Ag": 18.3, "Rh": 11.1, "F": 14.3}}, "structure": {"cell": {"a": 8.674, "b": 6.708, "c": 7.483, "beta": 112.02}, "sites": [["Ag", "4e", 0, 0.4733, 0.25], ["Rh", "4a", 0, 0, 0], ["F", "4e", 0, 0.0986, 0.25], ["F", "8f", 0.0654, 0.2689, 0.979], ["F", "8f", 0.2249, 0.0834, 0.6255]], "relaxed_in": "r²SCAN", "starting_structure": "a calculated one from the Alexandria database"}, "ground_state": {"method": "r²SCAN", "program": "our DFT code", "energy_above_hull_meV_per_atom": 15, "magnetic_order": "ferromagnetic", "kind_of_order_is_decided_in_this_method": false}, "notes_on_the_results": {"notes": ["The remaining notes are on the crystal's structure and ground state.", "Another structure of this formula, one built by analogy with a form of AgCoF₅, in space group C2/c too but with its atoms arranged differently, lies 8 meV per atom below the crystal.", "The magnetic order is undecided, since the lowest states are too close to rank with confidence.", "The gap depends on the order: in r²SCAN and on the same k-points, another state, with opposed spins and no net moment, has a gap that is 0.17 eV wider.", "Without a U, the gap in r²SCAN of a compound with moments on an open d shell can be several times too narrow.", "The ground state leaves out spin–orbit coupling, which is strong on Rh, and can change or remove the moments, and with them the order and any gap."]}, "run_times": {"this_property": ["Our DFT code, r²SCAN single point with Bader charges (14 atoms, 192 k-points, spin-polarised): 24 s on 16 vCPUs (AMD EPYC)."]}}